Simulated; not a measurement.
{"formula": "CuMgPtO4", "space_group": "Imma", "property": "relaxed structure and formation energy", "method": {"name": "r²SCAN", "program": "our DFT code", "known_error": "On oxides and halides in our tests, it missed measured formation enthalpies by 0.07 eV per atom and volumes by 1% on average. Its competing phases and elements may have used any of our builds. Put on one zero, their energies agreed within 0.13 meV per atom in nine of ten, but about one magnetic run in fifty ended in another state."}, "notes": ["DFT took every step of the relaxation. No distortion of lower symmetry was looked for, except any that an order of spins or orbitals brings, so the crystal may be unstable against one.", "The values with spin–orbit coupling rest on a further run, with no atom moved and the spins started along c. All the others leave it out. In our tests on six compounds, our DFT code and VASP differed by 0.01 eV per atom on average in the coupling's effect on the formation energy.", "The hull is built from a list of measured and predicted phases of these elements, in the same method. Most of those were relaxed by a learned potential and then loosely by DFT, which in a few left the potential's cell as it was.", "In our tests the cohesive energies of 22 transition metals missed by 0.4 eV per atom on average, and a compound carries its elements' errors in proportion.", "A label such as O1 counts that element's sites, in the structure's order.", "The formation energy is relative to fcc Cu, hcp Mg, fcc Pt and O₂ molecules.", "Our list of phases has no other structure of this formula, so none was compared.", "r²SCAN binds monovalent Cu in oxides too weakly against divalent Cu and the metal, by about 0.1 eV for each Cu atom in our test against measurement. So it makes Cu₂O unstable against CuO and Cu, though the real one is stable.", "Its band edges weren't searched for again with spin–orbit coupling, so its gap with that may be too wide. Its two gaps alone don't show whether spin–orbit coupling has inverted the bands.", "Without a U, r²SCAN can turn an insulating oxide or halide with moments into a metal.", "r²SCAN can give a metal moments that are too large, or that the real one lacks, and can choose the wrong order."], "caution": "Some of these results are doubtful; see the notes after them.", "structure": {"cell": {"a": 5.967, "b": 5.962, "c": 8.702}, "sites": [["Cu", "4e", 0, 0.25, 0.6475], ["Mg", "4c", 0.25, 0.25, 0.25], ["Pt", "4a", 0, 0, 0], ["O", "8h", 0, 0.0127, 0.2312], ["O", "8i", 0.2305, 0.25, 0.0107]], "relaxed_in": "r²SCAN", "before_relaxation": {"source": "a calculated one, made by putting other elements into a structure from the Materials Project or the Crystallography Open Database and relaxing it with the learned potential PET-OMat", "space_group": "Imma", "cell": {"a": 6.056, "b": 6.113, "c": 8.621}, "sites": [["Cu", "4e", 0, 0.25, 0.6449], ["Mg", "4c", 0.25, 0.25, 0.25], ["Pt", "4a", 0, 0, 0], ["O", "8h", 0, 0.02, 0.2347], ["O", "8i", 0.2252, 0.25, 0.0037]]}}, "values": {"formation_energy_eV_per_atom": -1.299, "energy_above_hull_meV_per_atom": 72, "cohesive_energy_eV_per_atom": 4.53, "band_gap_eV": 0.0, "states_at_fermi_level_per_eV_per_atom": 0.12, "unenhanced_sommerfeld_coefficient_mJ_per_K2_per_mol_of_atoms": 0.28, "density_g_per_cm3": 7.44, "volume_Å3_per_atom": 11.06, "magnetic_order": "antiferromagnetic", "kind_of_order_is_decided_in_this_method": true, "net_moment_μB_per_formula_unit": 0.0, "formation_energy_with_spin_orbit_eV_per_atom": -1.312, "band_gap_with_spin_orbit_eV": 0.07, "dimensions_of_bonding": 3, "is_polar": false, "nearest_neighbours_Å": {"Cu–O": 1.89, "Pt–O": 2.01, "Mg–O": 2.06}, "neighbours": {"Cu": "4 O (2 at 1.89 and 2 at 2.12 Å, the nearest two 112° apart) [CuO₄ tetrahedron, uneven bonds, angles 99 to 112°]", "Mg": "6 O (4 at 2.06 and 2 at 2.09 Å) [MgO₆ octahedron, angles 83 to 97°]", "Pt": "6 O (2 at 2.01 and 4 at 2.03 Å) [PtO₆ octahedron, angles 85 to 95°]", "O1": "1 Cu at 1.89 Å, 1 Pt at 2.01 Å and 2 Mg at 2.06 Å", "O2": "2 Pt at 2.03 Å, 1 Mg at 2.09 Å and 1 Cu at 2.12 Å"}, "shortest_distances_of_other_pairs_Å": {"Pt–Pt": 2.98, "Mg–Mg": 2.98, "Mg–Pt": 3.03, "Cu–Pt": 3.41, "Cu–Mg": 3.45, "Cu–Cu": 3.48}, "lowest_mixture_of_other_formulas": [{"formula": "CuMgPt2O6", "space_group": "Cmmm", "share_of_atoms": 0.476, "formation_energy_eV_per_atom": -1.164, "structure_is_by_analogy": true}, {"formula": "Mg2PtO4", "space_group": "C2", "share_of_atoms": 0.333, "formation_energy_eV_per_atom": -2.009, "structure_is_by_analogy": true}, {"formula": "CuO", "space_group": "C2/c", "share_of_atoms": 0.191, "formation_energy_eV_per_atom": -0.771, "structure_is_from": "the Materials Project"}], "energy_above_that_mixture_meV_per_atom": 72, "lower_form_from_a_second_start": {"space_group": "Imma", "cell": {"a": 6.059, "b": 6.275, "c": 7.912}, "sites": [["Cu", "4e", 0, 0.25, 0.6606], ["Mg", "4c", 0.25, 0.25, 0.25], ["Pt", "4a", 0, 0, 0], ["O", "8h", 0, 0.0331, 0.2553], ["O", "8i", 0.2146, 0.25, -0.013]]}}, "notes_on_the_results": {"notes": ["The states at the Fermi level are averaged over about 0.1 eV. Its bands overlap so little that this average may be what gives it most of them, so they and the Sommerfeld coefficient are only rough.", "In a separate calculation of its elastic constants at 0 K, a strain lowered the structure's energy, so it came out mechanically unstable. These values are for it undistorted.", "Through its 4 O, Cu shares corners with 6 Mg and 6 Pt. Through its 6 O, Mg shares edges with 2 Mg and 4 Pt, and corners with 6 Cu. Through its 6 O, Pt shares edges with 4 Mg and 2 Pt, and corners with 6 Cu.", "Started from a learned potential's guess instead, DFT relaxes the crystal into another form, with space group Imma and 10.74 Å³ per atom, which is 14 meV per atom lower, and which the energy above the hull doesn't count. That form is antiferromagnetic, with moments of up to 0.61 μB within atomic spheres.", "Neighbours in that form: Cu has 4 O (2 at 1.90 and 2 at 2.09 Å) [CuO₄, with angles of 101, 112 and 139°]. Mg has 6 O (4 at 2.04 and 2 at 2.09 Å) [MgO₆ octahedron, angles 84 to 96°]. Pt has 6 O (2 at 2.03 and 4 at 2.04 Å) [PtO₆ octahedron, angles 79 to 101°]. O1 has 1 Cu at 1.90 Å, 1 Pt at 2.03 Å and 2 Mg at 2.04 Å. O2 has 2 Pt at 2.04 Å, 1 Cu at 2.09 Å and 1 Mg at 2.09 Å. The shortest Mg–Pt distance is 2.94 Å, Mg–Mg 3.03 Å, Cu–Pt 3.11 Å, Pt–Pt 3.14 Å, Cu–Cu 3.34 Å and Cu–Mg 3.55 Å.", "The other values and the later notes are of the crystal, and not of that form.", "Any gap is under 0.05 eV, as the valence and conduction bands touch or nearly do. They are at most 0.04 eV apart."]}, "run_times": {"relaxation_and_ground_state": ["The learned potential PET-MAD, first guess at the structure, which DFT may not use (14 atoms): 18 s on 4 vCPUs (AMD EPYC).", "Our DFT code, r²SCAN single point, 10 runs (14 atoms): from 12 s (192 k-points, light settings) to 22 s (6×6×6 k-mesh, spin-polarised, light settings) on 4 vCPUs (AMD EPYC), summing to 2.9 min.", "Our DFT code, r²SCAN single point, 24 runs (spin-polarised): from 11 s (28 atoms, 96 k-points, light settings) to 50 s (28 atoms, 288 k-points) on 16 vCPUs (AMD EPYC), summing to 8.1 min.", "Our DFT code, r²SCAN relaxation, 4 runs (spin-polarised): from 12 s (14 atoms, 245 k-points, 5 steps) to 1.9 min (28 atoms, 288 k-points, 6 steps) on 16 vCPUs (AMD EPYC), summing to 2.8 min.", "Our DFT code, r²SCAN single point with band energies, 3 runs (28 atoms, 288 k-points, spin-polarised): from 43 s (bands at 11 k-points) to 89 s (bands at 233 k-points) on 16 vCPUs (AMD EPYC), summing to 3.0 min.", "Our DFT code, r²SCAN single point with density of states (28 atoms, 64 k-points, 512-point k-mesh for the density of states, spin-polarised): 56 s on 16 vCPUs (AMD EPYC).", "Our DFT code, r²SCAN+SOC single point with density of states (28 atoms, 64 k-points, 512-point k-mesh for the density of states): 16 min on 16 vCPUs (AMD EPYC).", "Our DFT code, r²SCAN+SOC single point with band energies (28 atoms, 64 k-points, bands at 11 k-points): 4.2 min on 16 vCPUs (AMD EPYC).", "Together these used 9.6 vCPU-hours."]}}